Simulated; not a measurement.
{"material": "amorphous SiO₂/largely crystalline HfO₂ with an oxide layer of 75% P and 25% Dy", "family": "dipole layers between amorphous silica and largely crystalline hafnia", "design": {"dopant": "Dy", "codopant": "P", "share": 75}, "added_cations_1e14_per_cm2": {"Dy": 1.81, "P": 5.44}, "method": "Learned potentials made this structure. NEP89 quenched the two films, and PET-MAD relaxed them, and then, with every mass set to 25 u, melted the middle of the stack at 5000 K, held it at 3200 K for 4.5 ps, cooled it to 1400 K in 9 ps and then to 100 K, and relaxed it. r²SCAN in our DFT code at 500 eV (PAW, Γ point, dipole correction) then relaxed it for up to 12 steps, towards 0.12 eV/Å. Atoms tagged 0 stayed where the potentials put them, and those tagged 2 moved as one body. The undoped stacks' and crystalline oxides' values were calculated beforehand in our DFT code, with the same PAW files. A threshold shift is the vacuum step of a blank, which is the same stack with a layer of HfO₂, less this stack's. The learned potential is poor for open 4f shells, so it melted Y in place of Dy, and only the DFT relaxation tells the two apart. There Dy is trivalent, with its 4f electrons held in the core, so their levels are left out of the gap. In trials with P alone, no chain of bonds joined the silica to the hafnia in 3 of 16 cells. The shift of such a cell is that of two separate faces with the oxide between them, and not of a bonded gate stack.", "check_against_measurements": "This method missed its check: for six elements, differences between mean shifts were 0.32 V off, where 0.25 was allowed and predicting no change gives 0.44. That supports a large change's direction, and not its size. The other quantities are unchecked. Measured with Dy alone, in other stacks: about −0.25 V from a 1 nm cap, of which an unknown share reached the interface (Van Elshocht et al., Journal of Vacuum Science and Technology B 27, 209, 2009). No measured shift was compared for P.", "limits": "There is no silicon channel, gate metal or fixed charge, and the layer was put at the interface by hand. The potentials have no explicit long-range electrostatics. PET-MAD's energies favour large dipoles more than r²SCAN's do, so it probably exaggerates differences between layers. The slab's free faces can set its gap. The melt's height is fixed by an assumed volume for each oxide, which the added thickness mostly repeats.", "note": "This is one small glass. Its step scatters from glass to glass by 0.6 to 1.2 V, depending on the layer, so only the mean of many is a prediction. A state's shares are as our DFT code divides it among the atoms, and another division would give other shares.", "caution": "Some of these results are doubtful; see the notes after them.", "zero_of_the_shifts": "The blank only adds HfO₂ to HfO₂, which should shift nothing, yet its vacuum step lies 0.26 ± 0.05 V from that of the stack with no layer, for an unknown cause. So the zero of these shifts is unsure by about that much, and those from the blank were mostly more negative than the measured ones.", "threshold_shift_of_all_cells_V": {"mean": -0.463, "standard_error": 0.103, "cells": 126, "mean_from_the_stack_with_no_layer": -0.189}, "r2SCAN": {"vacuum_step_hafnia_less_silica_eV": -2.187, "slab_gap_eV": 3.718, "highest_filled_state_shares": {"Si": 0.04, "O": 0.95, "Hf": 0.0, "P": 0.0, "Dy": 0.01}, "lowest_empty_state_shares": {"Si": 0.0, "O": 0.41, "Hf": 0.59, "P": 0.0, "Dy": 0.0}, "threshold_shift_V": 1.336, "largest_force_left_eV_per_angstrom": 0.093, "dopants": {"Dy": {"effective_coordination_number": 4.89, "oxygen_bond_angstrom": 2.225, "share_of_its_oxygens_on_Si": 0.27, "share_of_its_oxygens_on_Hf": 0.09}, "P": {"effective_coordination_number": 3.86, "oxygen_bond_angstrom": 1.535, "share_of_its_oxygens_on_Si": 0.22, "share_of_its_oxygens_on_Hf": 0.43}}, "Si_O_Si_bridges": 44, "oxygens_on_one_Si": 8, "O_O_bonds": 0}, "structure_from_the_learned_potentials": {"cell_angstrom": [10.5, 10.5, 30.0], "elements": "Si O Si O O O O O O Si O O O O Si Si O Si O Si O O O O Si O Si Si O O Si O O Si Si Si O O O Si O Si O O O Si Si Si Si O O O O O O O O O O O Si Si O O Si O O Si O O O O O O O Hf Hf O O Hf O O O Hf O O Hf O Hf O O Hf O Hf O O Hf Hf O O Hf O O Hf O O O O Hf Hf Hf O O O O O Hf O Hf O O O O O O O O Hf Hf O O O Hf Hf Hf O O O O O O Hf Hf O P O Dy O O O O P O O O O O O O P O O O P O O O P P Dy", "tags": "00010100001101010001111001111001111101100101001000011001000111011110001111212111112121212121211111221211212122221112212222211211122122121222122211111111111111111111111111", "positions_angstrom": [[9.522, 5.212, 6.415], [1.116, 10.161, 7.626], [8.882, 2.516, 6.408], [5.875, 8.574, 16.033], [2.77, 6.05, 5.583], [8.221, 3.304, 12.246], [8.828, 3.955, 5.631], [6.67, 3.954, 8.981], [2.35, 8.626, 5.701], [1.227, 9.735, 6.036], [0.229, 8.073, 12.539], [4.478, 6.912, 12.936], [7.623, 1.512, 6.141], [4.336, 8.437, 9.943], [9.323, 7.994, 6.355], [3.348, 4.432, 9.157], [2.025, 3.406, 5.32], [4.542, 7.228, 8.866], [2.175, 1.933, 7.371], [3.475, 9.692, 10.545], [8.443, 1.113, 10.639], [0.901, 1.751, 9.664], [2.632, 2.229, 11.773], [5.944, 7.46, 8.047], [6.15, 8.318, 6.667], [4.192, 10.372, 11.783], [0.482, 6.611, 11.733], [9.833, 7.845, 9.455], [2.895, 0.149, 9.363], [8.635, 5.38, 7.783], [1.447, 2.0, 5.914], [7.169, 9.318, 10.454], [6.164, 2.223, 10.943], [7.302, 7.806, 11.024], [9.464, 4.102, 11.604], [1.523, 2.789, 10.808], [1.71, 0.561, 5.193], [4.259, 3.132, 9.432], [6.196, 6.555, 10.999], [3.375, 7.465, 6.151], [9.518, 6.581, 5.573], [7.521, 1.869, 11.787], [7.717, 8.217, 6.247], [4.176, 5.785, 9.516], [3.365, 7.484, 7.776], [2.111, 4.739, 6.296], [2.953, 6.648, 13.31], [8.258, 4.146, 8.758], [6.875, 0.624, 7.307], [3.033, 4.495, 7.592], [9.944, 7.774, 7.861], [7.183, 7.772, 12.71], [0.262, 3.192, 11.743], [5.924, 9.937, 6.76], [8.842, 2.826, 8.006], [9.751, 9.422, 9.874], [4.935, 7.755, 5.696], [0.576, 4.932, 6.795], [10.242, 9.147, 5.666], [0.51, 6.978, 10.156], [8.354, 10.257, 9.771], [5.779, 2.67, 9.432], [5.98, 1.523, 8.3], [9.842, 5.576, 12.231], [6.018, 6.604, 12.638], [9.096, 4.387, 10.079], [8.524, 7.19, 10.175], [1.67, 0.915, 8.523], [10.326, 1.927, 6.036], [8.086, 10.448, 8.153], [2.004, 4.153, 10.011], [1.964, 6.098, 12.166], [6.189, 6.574, 18.787], [2.125, 8.933, 11.278], [1.42, 4.679, 24.803], [4.994, 10.4, 19.481], [8.425, 6.124, 23.272], [1.302, 3.685, 20.401], [4.903, 1.124, 21.154], [6.986, 7.413, 17.155], [0.143, 3.703, 17.902], [8.465, 10.374, 17.381], [6.668, 2.288, 22.797], [1.186, 10.467, 19.184], [1.413, 2.236, 24.74], [0.337, 9.519, 17.417], [3.169, 3.532, 24.379], [1.85, 8.728, 19.925], [6.67, 3.538, 24.383], [6.451, 3.817, 19.037], [4.923, 9.93, 24.799], [6.577, 7.507, 20.602], [10.167, 7.531, 22.782], [3.162, 7.45, 20.654], [8.452, 1.123, 21.125], [4.886, 4.778, 15.709], [8.314, 0.04, 19.388], [10.362, 7.441, 20.444], [6.673, 10.258, 22.986], [8.426, 9.936, 24.797], [6.698, 2.668, 20.645], [3.173, 5.002, 22.987], [3.132, 0.698, 19.402], [4.898, 4.854, 19.477], [10.17, 10.258, 22.975], [4.996, 6.255, 21.118], [3.168, 2.281, 22.791], [8.877, 7.985, 16.998], [4.923, 0.873, 23.277], [10.173, 8.785, 24.365], [1.421, 0.87, 23.264], [10.162, 2.285, 22.785], [1.234, 1.12, 21.011], [6.326, 5.313, 13.63], [1.466, 6.447, 21.247], [8.421, 2.243, 24.748], [4.923, 6.121, 23.276], [1.367, 1.485, 17.642], [3.174, 8.784, 24.369], [6.683, 7.536, 22.79], [3.177, 7.53, 22.786], [3.175, 10.254, 22.978], [4.917, 4.682, 24.807], [9.894, 9.396, 19.954], [6.993, 9.013, 19.301], [1.422, 7.488, 24.735], [0.307, 6.289, 18.939], [1.671, 4.849, 18.679], [10.071, 2.692, 20.788], [8.433, 7.492, 24.747], [6.672, 5.009, 22.993], [7.051, 5.819, 15.964], [8.421, 0.877, 23.271], [1.422, 6.116, 23.268], [3.132, 2.371, 20.626], [4.916, 2.239, 24.753], [8.448, 6.837, 20.945], [4.928, 7.489, 24.745], [8.422, 4.687, 24.804], [10.172, 5.003, 22.983], [8.448, 3.706, 20.861], [6.678, 8.786, 24.375], [10.168, 3.532, 24.375], [1.424, 9.93, 24.79], [9.498, 9.407, 16.692], [9.401, 9.78, 15.239], [3.366, 1.069, 13.35], [2.383, 8.13, 13.702], [4.861, 3.617, 21.064], [6.598, 1.136, 19.232], [4.053, 10.141, 15.068], [1.505, 8.983, 12.7], [4.78, 8.757, 20.598], [2.574, 4.613, 16.715], [3.238, 6.19, 19.098], [2.87, 5.602, 14.531], [1.382, 10.356, 13.247], [3.273, 3.086, 14.733], [7.329, 1.049, 13.124], [0.045, 2.228, 17.548], [6.992, 3.408, 15.143], [6.158, 0.58, 16.006], [9.702, 2.043, 16.332], [5.113, 9.984, 16.118], [3.394, 3.568, 19.003], [4.567, 9.929, 17.563], [9.859, 1.574, 18.924], [6.371, 4.744, 15.1], [3.322, 4.4, 15.432], [8.002, 1.194, 15.144]]}, "structure_after_r2SCAN": {"cell_angstrom": [10.5, 10.5, 30.0], "elements": "Si O Si O O O O O O Si O O O O Si Si O Si O Si O O O O Si O Si Si O O Si O O Si Si Si O O O Si O Si O O O Si Si Si Si O O O O O O O O O O O Si Si O O Si O O Si O O O O O O O Hf Hf O O Hf O O O Hf O O Hf O Hf O O Hf O Hf O O Hf Hf O O Hf O O Hf O O O O Hf Hf Hf O O O O O Hf O Hf O O O O O O O O Hf Hf O O O Hf Hf Hf O O O O O O Hf Hf O P O Dy O O O O P O O O O O O O P O O O P O O O P P Dy", "tags": "00010100001101010001111001111001111101100101001000011001000111011110001111212111112121212121211111221211212122221112212222211211122122121222122211111111111111111111111111", "positions_angstrom": [[9.522, 5.212, 6.415], [1.116, 10.161, 7.626], [8.882, 2.516, 6.408], [6.103, 8.595, 15.743], [2.77, 6.05, 5.583], [8.251, 3.312, 12.259], [8.828, 3.955, 5.631], [6.67, 3.954, 8.981], [2.35, 8.626, 5.701], [1.227, 9.735, 6.036], [0.282, 8.116, 12.514], [4.52, 7.04, 12.771], [7.623, 1.512, 6.141], [4.368, 8.457, 9.918], [9.323, 7.994, 6.355], [3.341, 4.44, 9.154], [2.025, 3.406, 5.32], [4.542, 7.228, 8.866], [2.175, 1.933, 7.371], [3.521, 9.715, 10.513], [8.465, 1.174, 10.584], [0.892, 1.754, 9.655], [2.635, 2.247, 11.732], [5.944, 7.46, 8.047], [6.15, 8.318, 6.667], [4.272, 10.426, 11.708], [0.514, 6.656, 11.692], [9.887, 7.904, 9.444], [2.902, 0.162, 9.349], [8.635, 5.38, 7.783], [1.447, 2.0, 5.914], [7.217, 9.353, 10.442], [6.169, 2.262, 10.934], [7.358, 7.838, 10.978], [9.48, 4.13, 11.601], [1.514, 2.804, 10.782], [1.71, 0.561, 5.193], [4.251, 3.141, 9.424], [6.253, 6.588, 10.884], [3.375, 7.465, 6.151], [9.518, 6.581, 5.573], [7.538, 1.898, 11.74], [7.717, 8.217, 6.247], [4.162, 5.794, 9.531], [3.365, 7.484, 7.776], [2.111, 4.739, 6.296], [3.026, 6.677, 13.176], [8.258, 4.146, 8.758], [6.875, 0.624, 7.307], [3.033, 4.495, 7.592], [9.944, 7.774, 7.861], [7.221, 7.754, 12.656], [0.268, 3.207, 11.733], [5.924, 9.937, 6.76], [8.842, 2.826, 8.006], [9.8, 9.48, 9.862], [4.935, 7.755, 5.696], [0.576, 4.932, 6.795], [10.242, 9.147, 5.666], [0.57, 7.039, 10.124], [8.391, 10.295, 9.756], [5.77, 2.678, 9.419], [5.98, 1.523, 8.3], [9.885, 5.611, 12.2], [6.036, 6.623, 12.511], [9.084, 4.398, 10.084], [8.601, 7.229, 10.177], [1.67, 0.915, 8.523], [10.326, 1.927, 6.036], [8.086, 10.448, 8.153], [1.987, 4.17, 9.993], [2.005, 6.138, 12.069], [6.427, 6.723, 18.446], [2.206, 8.941, 11.281], [1.61, 4.915, 24.411], [5.19, 10.581, 19.098], [8.616, 6.36, 22.881], [1.518, 3.926, 20.146], [5.096, 1.332, 20.768], [7.264, 7.48, 16.816], [0.245, 3.898, 17.746], [8.698, 10.549, 17.023], [6.858, 2.524, 22.405], [1.402, 10.68, 18.776], [1.604, 2.471, 24.348], [0.57, 9.717, 17.025], [3.359, 3.767, 23.987], [2.066, 8.951, 19.525], [6.86, 3.774, 23.991], [6.618, 3.979, 18.628], [5.113, 10.165, 24.407], [6.767, 7.702, 20.228], [10.357, 7.767, 22.39], [3.363, 7.675, 20.258], [8.64, 1.334, 20.746], [5.006, 4.877, 15.673], [8.514, 0.22, 19.03], [10.547, 7.672, 20.09], [6.863, 10.494, 22.594], [8.616, 10.172, 24.405], [6.89, 2.86, 20.244], [3.363, 5.238, 22.595], [3.352, 0.918, 18.988], [5.086, 5.044, 19.094], [10.36, 10.493, 22.584], [5.174, 6.464, 20.732], [3.358, 2.517, 22.4], [9.117, 8.157, 16.626], [5.114, 1.108, 22.885], [10.363, 9.02, 23.973], [1.611, 1.105, 22.873], [10.352, 2.521, 22.394], [1.442, 1.337, 20.609], [6.261, 5.291, 13.47], [1.67, 6.662, 20.845], [8.612, 2.479, 24.357], [5.114, 6.356, 22.884], [1.54, 1.753, 17.262], [3.365, 9.019, 23.978], [6.874, 7.772, 22.399], [3.367, 7.765, 22.395], [3.365, 10.49, 22.587], [5.107, 4.917, 24.415], [10.109, 9.609, 19.58], [7.224, 9.182, 18.945], [1.613, 7.724, 24.343], [0.43, 6.523, 18.581], [1.818, 5.088, 18.424], [10.268, 2.914, 20.385], [8.623, 7.728, 24.356], [6.862, 5.244, 22.602], [7.247, 5.853, 15.686], [8.611, 1.112, 22.879], [1.612, 6.351, 22.877], [3.332, 2.569, 20.247], [5.106, 2.474, 24.361], [8.644, 7.047, 20.596], [5.118, 7.724, 24.354], [8.612, 4.922, 24.412], [10.362, 5.238, 22.591], [8.636, 3.908, 20.464], [6.868, 9.022, 23.983], [10.359, 3.768, 23.983], [1.614, 10.165, 24.398], [9.725, 9.58, 16.316], [9.595, 9.967, 14.876], [3.46, 1.107, 13.271], [2.413, 8.099, 13.7], [5.073, 3.833, 20.689], [6.792, 1.304, 18.847], [4.223, 10.079, 14.82], [1.579, 8.994, 12.695], [4.997, 8.969, 20.248], [2.611, 4.713, 16.481], [3.426, 6.4, 18.718], [3.07, 5.515, 14.276], [1.506, 10.368, 13.246], [3.525, 3.065, 14.692], [7.33, 1.027, 13.038], [0.196, 2.461, 17.231], [7.003, 3.421, 14.995], [6.259, 0.603, 15.87], [9.844, 2.329, 16.019], [5.269, 9.955, 15.875], [3.56, 3.777, 18.666], [4.676, 9.812, 17.3], [10.047, 1.717, 18.569], [6.438, 4.779, 14.943], [3.478, 4.422, 15.292], [8.084, 1.329, 14.987]]}, "notes_on_the_results": {"known_limit": "Where our DFT code holds a lanthanide's 4f shell in the core, it uses pslibrary's PAW files with an added f projector. That projector was set by agreement with VASP, so a repeat in VASP isn't wholly independent. "}, "run_times": ["melt and quench of 2 cells with the learned potential PET-MAD, 64 runs (170 atoms): 3,767 to 6,128 s each on 4 vCPUs (AMD EPYC).", "r²SCAN relaxation in our DFT code, 128 runs (170 atoms): 126 to 942 s each on 16 vCPUs (AMD EPYC, Intel Xeon).", "HSE06 single point in our DFT code, 4 runs (170 atoms): 458 to 932 s each on 16 vCPUs (AMD EPYC, Intel Xeon)."]}